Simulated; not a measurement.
{"formula": "AuSbSe", "space_group": "Pca2_1", "property": "one free layer's structure and bands, and the energy to peel it off the crystal", "method": {"name": "r²SCAN+rVV10, with HSE06 for the gap that is marked so", "program": "dft", "known_error": "In our tests its exfoliation energies lay within the wide scatter of measurements for three crystals and 35% under the one measurement for a fourth, the gaps of 11 monolayers were on average a fifth narrower than tunnelling spectra give on a substrate (which itself narrows them), and the ionisation energies of three dichalcogenides were within 0.15 eV of the usual values on a substrate, so that with the narrow gaps their affinities came out 0.4 to 0.6 eV too large, while wide-gap BN's ionisation energy was 1.5 eV too small. Those tests were all without HSE06."}, "notes": ["Energies are for each Å² that the layer has in the crystal.", "X lies along the layer's a, and Y along its b.", "Here k is in the reciprocal vectors of the layer's cell.", "The layer's other figures leave out spin–orbit coupling.", "The layer was relaxed with about 14 Å of vacuum between its images, keeping its symmetry, and wasn't tested for distortions or unstable vibrations. Its cell is converged to about 0.3% by its stress, with any steps made between relaxations in fixed cells.", "The space group and the ground state are the bulk crystal's, as are the sizes of the errors in the later notes, though their warnings about the method hold for the layer too.", "The remaining notes are on the crystal's structure and ground state.", "Without spin–orbit coupling, a narrow gap in r²SCAN+rVV10 of a compound of Sb, Te, Hg or Tl can be too wide as well as too narrow."], "caution": "Some of these results are doubtful; see the notes after them.", "values": {"exfoliation_energy_meV_per_Å2": 25.8, "exfoliation_energy_meV_per_atom": 161, "layer_band_gap_eV": 1.52, "layer_gap_is_direct": false, "layer_least_direct_gap_eV": 1.66, "layer_valence_top_at": "a point 0.7 of the way from Γ to Y", "layer_conduction_bottom_at": "a point near k = (0.23, 0.37)", "layer_band_gap_hse06_eV": 1.81, "layer_band_gap_with_spin_orbit_eV": 1.45, "layer_ionisation_energy_eV": 5.23, "layer_electron_affinity_eV": 3.71, "layer_magnetic_order": "none", "layer_thickness_between_outermost_nuclei_Å": 1.89, "layer_strain_when_freed_percent": {"least": -3.7, "greatest": -0.9}, "layer_spacing_in_the_crystal_Å": 4.18, "shortest_contact_between_layers_Å": 3.4}, "structure": {"free_layer": {"layer_group_in_its_standard_setting": "p2_111", "cell": {"a": 5.779, "b": 6.174, "gamma": 90.0}, "columns": ["element", "x", "y", "height_Å"], "atoms": [["Au", 0.0563, 0.7542, -0.016], ["Au", 0.5563, 0.2458, 0.016], ["Sb", 0.6472, 0.6336, -0.943], ["Sb", 0.1472, 0.3664, 0.943], ["Se", 0.9529, 0.1333, -0.913], ["Se", 0.4529, 0.8667, 0.913]], "relaxed_in": "r²SCAN+rVV10"}, "bulk_crystal": {"cell": {"a": 8.351, "b": 6.231, "c": 6.003}, "sites": [["Au", "4a", 0.0037, 0.2469, 0], ["Sb", "4a", 0.1064, 0.3674, 0.4002], ["Se", "4a", 0.1006, 0.8681, 0.1133]], "relaxed_in": "r²SCAN+rVV10", "starting_structure": "a calculated one from the Alexandria database"}}, "ground_state": {"method": "r²SCAN+rVV10", "program": "dft", "energy_above_hull_meV_per_atom": 31, "magnetic_order": "none"}, "notes_on_the_results": {"notes": ["Where the edges lie is less sure than the gap, since other valleys may come close.", "In HSE06, by the DFT code, at the same positions and without spin–orbit coupling, the layer's gap is 1.81 eV, indirect by 0.16 eV. The crystal's gap in HSE06 is 0.61 eV.", "In the DFT code's r²SCAN+rVV10, the layer's gap is 1.45 eV with spin–orbit coupling and 1.52 eV without.", "The shortest contact between the crystal's layers is Au–Sb, which may be partly a chemical bond, unlike those in the van der Waals crystals of our tests.", "The remaining notes are on the crystal's structure and ground state.", "Another structure of this formula, one built by analogy with a form of AuSbTe, in space group C2/c, lies 30 meV per atom below the crystal."]}, "run_times": {"this_property": ["r²SCAN+rVV10 single point, 4 runs: from 7 s (6 atoms, 12 k-points, cell with vacuum) to 16 s (12 atoms, 5×5×5 k-mesh) on 4 vCPUs (AMD EPYC), summing to 41 s.", "r²SCAN+rVV10 single point, 10 runs (12 atoms, 5×5×5 k-mesh): 8 to 59 s each on 16 vCPUs, summing to 3.3 min.", "r²SCAN+rVV10 relaxation in a fixed cell, 6 runs (6 atoms, 25 k-points, cell with vacuum): from 5 s to 8 s (both of those: 5 steps) on 16 vCPUs, summing to 37 s.", "r²SCAN+rVV10 single point with band energies, 2 runs (6 atoms, 16 k-points, bands at 58 k-points, cell with vacuum): 10 to 23 s each on 16 vCPUs (Intel Xeon).", "r²SCAN+rVV10 single point with band energies, 6 runs (6 atoms, 16 k-points, cell with vacuum): from 14 s (bands at 15 k-points) to 20 s (bands at 30 k-points) on 4 vCPUs (AMD EPYC), summing to 1.8 min.", "HSE06 single point with band energies (6 atoms, 18 k-points, bands at 6 k-points): 14 s on 32 vCPUs (AMD EPYC).", "HSE06 single point with band energies (12 atoms, 64 k-points, bands at 5 k-points): 43 s on 16 vCPUs (AMD EPYC 9R45).", "r²SCAN+rVV10+SOC single point with band energies (6 atoms, 12 k-points, bands at 16 k-points, cell with vacuum): 26 s on 16 vCPUs (Intel Xeon).", "Together these used 1.8 vCPU-hours."]}}